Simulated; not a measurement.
{"formula": "Rb3LaU2Te6", "space_group": "C2/m", "property": "refractive index and optical absorption", "method": {"name": "r²SCAN+rVV10 by independent particles, moved to HSE06's gap, without excitons, local fields, phonons or spin–orbit coupling", "program": "dft", "known_error": "We have no test on magnets, and in our tests on 54 other crystals with direct gaps over 1.2 eV, it missed the refractive index measured below the gap by 3% on average."}, "notes": ["Spin–orbit coupling, which is left out, splits a partly filled f shell, and may change the gap and this spectrum markedly.", "The onsets share the error of HSE06's gap. We have no test on such magnets, and in our tests on four magnetic dioxides of actinides HSE06 missed the measured gap by 0.3 eV on average.", "The remaining notes are on the crystal's structure and ground state.", "A partly filled 5f shell has several states in r²SCAN, and a calculation can end in one that is up to 0.1 eV per atom above the lowest, with another gap and another ranking of the magnetic orders.", "The ground state's moments on uranium are the spins alone, without the orbital moments that spin–orbit coupling brings. The real moments on uranium, and their order, may be quite different, or they may vanish.", "With moments on an open 5f shell, the gap in r²SCAN+rVV10 was typically one to two thirds of HSE06's in our tests, both without spin–orbit coupling, which may narrow them.", "With spin–orbit coupling a gap in r²SCAN+rVV10 is usually too narrow, so it needn't be nearer the real one than the gap without.", "r²SCAN+rVV10 can choose the wrong magnetic order, or give one to a crystal that really has none."], "caution": "Some of these results are doubtful; see the notes after them.", "structure": {"cell": {"a": 8.054, "b": 13.946, "c": 8.85, "beta": 107.67}, "sites": [["Rb", "2a", 0, 0, 0], ["Rb", "4g", 0, 0.3348, 0], ["La", "2d", 0, 0.5, 0.5], ["U", "4h", 0, 0.1668, 0.5], ["Te", "4i", 0.2317, 0, 0.708], ["Te", "8j", 0.2384, 0.3312, 0.7086]], "relaxed_in": "r²SCAN+rVV10", "starting_structure": "a calculated one from the Alexandria database"}, "values": {"refractive_index_at_long_wavelengths": 2.51, "electronic_permittivity": 6.31, "refractive_index_at_589_nm": 2.4, "refractive_index_at_589_nm_by_polarisation": {"at 21° from b": 2.34, "at 39° from c": 2.38, "at 31° from a": 2.5}, "birefringence_at_long_wavelengths": 0.354, "birefringence_at_589_nm": 0.158, "abbe_number": null, "onset_of_direct_absorption_at_1_per_μm_eV": 1.44, "onset_above_band_gap_eV": 0.01, "onset_of_direct_absorption_at_10_per_μm_eV": 1.66, "direct_absorption_at_589_nm_per_μm": 11, "efficiency_of_an_ideal_solar_cell_0.5_μm_thick_by_direct_absorption_percent": 31.9}, "ground_state": {"method": "r²SCAN+rVV10", "program": "dft", "energy_above_hull_meV_per_atom": 0, "magnetic_order": "antiferromagnetic"}, "notes_on_the_results": {"notes": ["Every transition is moved up by 0.84 eV, which makes the least direct gap 1.44 eV, as in HSE06. That is also its band gap, to within 0.02 eV.", "The transition across r²SCAN+rVV10's least direct gap is weak: its Kane energy 2|p|²/m is 0.22 eV, as a mean over polarisations. That is summed over the 2 transitions within about 0.03 eV of the lowest. The first transition at that point whose mean Kane energy is 1 eV or more lies 1.88 eV higher.", "Some polarisation reaches 1 per μm at 1.44 eV, and at 1.54 eV all of them do, a spread of 0.10 eV. The first polarisation lies at 23° from b and the last nearly perpendicular to the ab plane, 90° apart.", "Up to 8 eV, the mean ε₂, smoothed by 0.1 eV, has peaks of 3.5 at 1.8 eV, 6.6 at 3.8 eV, 6.2 at 4.3 eV and 7.9 at 6.7 eV.", "Light of 589 nm lies above the direct gap, so the index there is the real part of a complex one, which we haven't tested and which can change fast with the wavelength. The mean index rises by 0.0317 from 656 to 486 nm, for an Abbe number of 44.1, which doesn't count, since the crystal absorbs at or near those wavelengths.", "Sunlight (AM1.5G) offers 31.9 mA/cm² above the band gap of 1.42 eV, of which a film 500 nm thick on a mirror, with no reflection at its front, absorbs 30.8. With only the radiative loss of a perfect absorber with that gap, a film's efficiency would be 31.9%. That is as uncertain as the absorption near the edge.", "The shift exceeds the gap that it corrects, so the strength of the absorption near the edge is uncertain. Where that absorption is strong, the index is uncertain too, even at long wavelengths. In a magnet one shift for all transitions is crude, and those within an ion's own shell, which colour many such crystals, are missing. Its magnetic order, with its orbitals, has less symmetry than the given structure, and so adds to any difference between polarisations. Domains, or warmth, would average that part out. With uranium, spin–orbit coupling could lower the edge by anything from almost nothing to about 1.2 eV, and no value from this spectrum is corrected for that. If p, d or f levels of uranium and Te form a band edge, spin–orbit coupling mixes them, which can brighten a weak or forbidden transition, though not one that parity forbids, and can shrink the spread between polarisations. r²SCAN+rVV10 misplaces the f levels of La and uranium, so the transitions from or to them are unreliable.", "The remaining notes are on the crystal's structure and ground state.", "The ground state's band edges weren't searched for again with spin–orbit coupling, so its gap with that may be too wide."]}, "run_times": {"this_property": ["HSE06 single point with band energies, 2 runs (24 atoms, 6 k-points, bands at 7 k-points, spin-polarised): 41 to 58 min each on 32 vCPUs (Intel Xeon).", "PBEsol+U single point, with its SCF unconverged (24 atoms, 4 k-points, spin-polarised): 21 min on 4 vCPUs (Intel Xeon).", "PBEsol+U single point (24 atoms, 4 k-points, spin-polarised): 16 min on 16 vCPUs (Intel Xeon).", "PBEsol+U single point (24 atoms, 4 k-points, spin-polarised): 36 s on 4 vCPUs (Intel Xeon).", "PBEsol+U search for the lowest filling of the orbitals (24 atoms, 4 k-points, spin-polarised, light settings): 16 min on 4 vCPUs (Intel Xeon).", "r²SCAN+rVV10 single point with independent-particle optics, with its SCF unconverged, 4 runs (24 atoms, 48 k-points, spin-polarised): from 11 min (1 k-point for the optics, 114 empty bands) to 36 min (230 empty bands) on 16 vCPUs (Intel Xeon), summing to 84 min.", "r²SCAN+rVV10 single point with independent-particle optics, 2 runs (24 atoms, 48 k-points, spin-polarised): 36 min (1 k-point for the optics, 114 empty bands) and 2.6 h (230 empty bands, k·p interpolation between the k-points) on 32 vCPUs (Intel Xeon).", "Together these used 185 vCPU-hours."]}}